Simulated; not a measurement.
{"formula": "Pb2O3", "space_group": "P2_1/c", "property": "an insulator's gap by self-consistent GW, the same whatever the starting functional", "method": {"name": "QSGW, starting from the crystal as relaxed in r²SCAN", "program": "VASP 6.6.1; our DFT code", "as_run": ["QSGW, by VASP on top of our DFT code's G₀W₀, on the structure that r²SCAN relaxed in our DFT code, without spin–orbit coupling or phonons. Starting from HSE06, the levels and orbitals are iterated in both G and the screening."], "by_quantity": ["band gap, least direct gap: QSGW"], "in_general": "Quasiparticle self-consistent GW iterates the levels and orbitals until they reproduce themselves, so it doesn't depend on the starting functional. Its screening lacks the attraction between electrons and holes and is too weak, so its gaps were 0.55 eV wider than measured ones on average over 154 crystals (Großmann and colleagues, 2025). Spin–orbit coupling and phonons, which both narrow gaps, are left out. Our DFT code calculates the first step and VASP the further cycles. Our own scripts extrapolate the first step in plane waves and k-points, add the cycles' change, corrected for their coarse mesh, and interpolate onto denser bands."}, "notes": ["QSGW, by VASP on top of our DFT code's G₀W₀, on the structure that r²SCAN relaxed in our DFT code, without spin–orbit coupling or phonons. Starting from HSE06, the levels and orbitals are iterated in both G and the screening."], "structure": {"cell": {"a": 7.601, "b": 5.673, "c": 7.879, "beta": 113.02}, "sites": [["Pb", "4e", 0.0871, 0.2457, 0.1165], ["Pb", "4e", 0.3876, 0.7423, 0.8499], ["O", "4e", 0.0629, 0.0697, 0.3584], ["O", "4e", 0.1907, 0.5899, 0.551], ["O", "4e", 0.3677, 0.1272, 0.7621]], "relaxed_in": "r²SCAN", "starting_structure": "a calculated one from the Materials Project"}, "values": {"band_gap_by_QSGW_in_eV": 2.73, "least_direct_gap_by_QSGW_in_eV": 2.87}, "notes_on_the_results": {"notes": ["Band gap by QSGW: 2.73 eV, indirect, from Γ to the zone-boundary point k = (0.5, 0, 0). The least direct gap is 2.87 eV, at the zone-boundary point k = (0.5, 0, 0). Here k is in the reciprocal axes of the conventional cell.", "Between the two edge states HSE06 gives a gap of 2.02 eV, one step of GW from it gives 2.54 and QSGW gives 2.73.", "Spin–orbit coupling changes r²SCAN's gap by under 0.02 eV, which isn't included."], "on_the_method": {"caveats": ["The numerical error is about ±0.15 eV, its largest part from interpolating between the mesh's k-points."], "uncertainty_of_the_calculation": {"band gap": "0.15 eV"}}}, "run_times": {"this_calculation": ["Our DFT code, G₀W₀@HSE06 quasiparticle energies with their ground state (20 atoms, 8 k-points, 802 bands, 100 eV screening cutoff): 2.1 min on 4 vCPUs (AMD EPYC).", "Our DFT code, G₀W₀@HSE06 quasiparticle energies with their ground state (20 atoms, 24 k-points, 802 bands, 100 eV screening cutoff): 2.2 min on 16 vCPUs (Intel Xeon).", "Our DFT code, G₀W₀@r²SCAN quasiparticle energies with their ground state, 3 runs (20 atoms, 2 k-points): from 18 s (802 bands, 100 eV screening cutoff) to 64 s (1,629 bands, 165 eV screening cutoff) on 4 vCPUs (AMD EPYC), summing to 2.0 min.", "Our DFT code, G₀W₀@r²SCAN quasiparticle energies with their ground state (20 atoms, 2 k-points, 3,101 bands, 260 eV screening cutoff): 30 s on 16 vCPUs (AMD EPYC).", "Our DFT code, r²SCAN single point with band energies, 3 runs (20 atoms, 36 k-points): from 10 s (bands at 2 k-points) to 16 s (bands at 8 k-points) on 4 vCPUs (AMD EPYC), summing to 40 s.", "Our DFT code, r²SCAN+SOC single point with band energies (20 atoms, 36 k-points, with a search for the band edges over many further k-points): 13 s on 16 vCPUs (AMD EPYC)."]}}